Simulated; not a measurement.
{"formula": "KEu(SO4)2·H2O", "space_group": "P2_1/c", "property": "Mössbauer parameters", "of": {"nucleus": "151Eu"}, "method": {"name": "r²SCAN", "program": "dft", "known_error": "In our tests its isomer shifts missed 26 measured ones by 1.3 mm/s on average, of a range of 14."}, "notes": ["The parameters are for atoms at rest. Velocities are for the γ ray of 21.54 keV. The coupling is eQVzz, for the ground level's tabulated quadrupole moment Q of +903 mb (Stone, IAEA, INDC(NDS)-0833, 2021).", "The isomer shift is against EuF₃, from the density at the nucleus by a straight line that is fitted to the measured shifts of 26 sites. It spreads the shifts of Eu(II) about half as widely again as they are measured. For Eu(III) it has held only in oxides and a fluoride. Beside Cl and Br, r²SCAN left that ion partly divalent, and its shift 4 mm/s too low. We haven't compared this nucleus's calculated couplings with measured ones.", "Spin–orbit coupling is left out, which can move the gradients at and beside Eu. In our tests it moved some heavy elements' by next to nothing, and Bi's in Bi₂Se₃ by over half.", "The gradients are those of the magnetic state, whose order, uneven filling of the orbitals or slight distortion can give a site a gradient or an asymmetry that the structure's symmetry forbids.", "The remaining notes are on the crystal's structure and ground state.", "r²SCAN puts Eu's filled 4f levels too high, which narrows the gap of a compound of divalent Eu or closes it, and its volume can be 5% too small. It also binds trivalent Eu too weakly, by about 0.6 eV for each Eu atom beyond its usual error, in our test against measurement.", "Beside the open 4f shell of trivalent Ce, Eu or Yb, the gap in r²SCAN usually opens at the 4f levels, and was 4 to 8 times too narrow in our tests on five oxides.", "r²SCAN can choose the wrong magnetic order, or give one to a crystal that really has none."], "caution": "The crystal's structure or ground state is in some doubt; see the notes after the results.", "values": {"sites": {"Eu": {"isomer_shift_mm_per_s": 0.4, "quadrupole_coupling_mm_per_s": null}}}, "structure": {"cell": {"a": 10.355, "b": 8.081, "c": 10.47, "beta": 119.33}, "sites": [["K", "4e", 0.2035, 0.1617, 0.185], ["Eu", "4e", 0.253, 0.6333, 0.0431], ["H", "4e", 0.3221, 0.5159, 0.4823], ["H", "4e", 0.4371, 0.5517, 0.6415], ["S", "4e", 0.0457, 0.6515, 0.1774], ["S", "4e", 0.5002, 0.7117, 0.9073], ["O", "4e", 0.0639, 0.7812, 0.0869], ["O", "4e", 0.0835, 0.715, 0.3232], ["O", "4e", 0.1101, 0.0939, 0.3937], ["O", "4e", 0.1449, 0.5134, 0.1868], ["O", "4e", 0.3348, 0.5761, 0.5681], ["O", "4e", 0.3753, 0.6152, 0.9024], ["O", "4e", 0.4099, 0.102, 0.6324], ["O", "4e", 0.4097, 0.2119, 0.9498], ["O", "4e", 0.4365, 0.6595, 0.2914]], "relaxed_in": "r²SCAN", "starting_structure": "a calculated one from the Materials Project"}, "ground_state": {"method": "r²SCAN", "program": "dft", "energy_above_hull_meV_per_atom": 0, "magnetic_order": "ferromagnetic", "kind_of_order_is_decided_in_this_method": false}, "notes_on_the_results": {"notes": ["At Eu the calculation gives a quadrupole coupling eQVzz of +9.25 mm/s, from Vzz = +7.36 at 73° to its shortest bond (to O) and η = 0.52, with Vzz in 10²¹ V/m².", "No quadrupole coupling is given as a value, since the f shell isn't half full, and this calculation can't be relied on for which of its orbitals are filled.", "No hyperfine field is given, since in our tests at Eu and Gd its contact part was 3 to 8 times the whole measured field.", "The remaining notes are on the crystal's structure and ground state.", "Its Eu has a moment of about 6 μB, which marks it as trivalent, or nearly so. The real trivalent ion has no moment in its ground state, since its orbital moment, which is left out here, cancels its spin. r²SCAN also puts its one empty majority-spin 4f level at or just above the Fermi level, which closes any real gap or makes it far too narrow.", "The magnetic order is undecided, since the lowest states are too close to rank with confidence."]}, "run_times": {"this_property": ["r²SCAN single point with electric field gradients (60 atoms, 60 k-points, spin-polarised): 5.0 min on 16 vCPUs (Intel Xeon)."]}}